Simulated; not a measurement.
{"formula": "Ba2Zn3InGe4", "space_group": "P-4m2", "property": "optical response and colour of a metal", "method": {"name": "r²SCAN", "program": "dft", "known_error": "In our tests on 21 metals, its reflectance near 633 nm missed the measured one by 4 percentage points in the median, but by 19 to 28 in copper, TiN and AuAl₂, and in an earlier test by 38 in VN."}, "notes": ["The spectrum is that of independent particles, without local fields or spin–orbit coupling. The free electrons' damping isn't calculated, but taken as 0.1 eV. The transitions between bands are smeared by 0.1 eV, and their lifetimes, which would smooth peaks and dips, are left out.", "A reflectance is a flat surface's at normal incidence, and the colour is that of its mirror reflection in daylight. They and ε are means over polarisations. The film is free-standing and has that mean ε, and the sunlight is AM1.5G. The sphere is far smaller than the wavelength, and a value for a range is a mean over photon energy.", "The lowest plasmon is taken as the first energy at which ε₁ rises through zero with an ε₂ under 2, or under 5 if that zero is sharp. The strongest peak of energy loss can lie far higher. Over 8 eV ε₁ often grazes zero, so the plasmon can be many eV wide, and another zero could have counted. Its energy hasn't been tested against measurement."], "values": {"unscreened_plasma_energy_of_free_electrons_eV": 4.62, "least_unscreened_plasma_energy_over_polarisations_eV": 0.91, "polarisation_of_plasmon_and_onset": "across c", "lowest_plasmon_eV": 12.1, "interband_onset_eV": null, "reflectance_percent": {"450 nm": 58, "550 nm": 52, "633 nm": 52, "650 nm": 53}, "permittivity_at_633_nm": {"ε1": 6.5, "ε2": 23}, "interband_ε2": {"0.5 eV": 15, "0.75 eV": 12, "1 eV": 12, "1.25 eV": 15, "1.5 eV": 17, "2 eV": 22, "3 eV": 19, "5 eV": 6.5}, "colour_CIELAB": {"L*": 78, "a*": 1, "b*": -4, "C*": 4}, "sunlight_absorbed_by_an_opaque_piece_percent": 44, "daylight_through_a_10_nm_film_percent": 19, "width_of_hyperbolic_range_eV": 0.68, "absorption_of_a_small_sphere_in_water_um2_per_um3": {"400 to 700 nm": 11, "700 to 1350 nm": 5.8}, "mean_interband_ε2_from_800_to_2500_nm": 14}, "structure": {"cell": {"a": 4.603, "c": 10.76}, "sites": [["Ba", "2g", 0, 0.5, 0.2595], ["Zn", "1a", 0, 0, 0], ["Zn", "2g", 0, 0.5, 0.6193], ["In", "1b", 0.5, 0.5, 0], ["Ge", "1c", 0.5, 0.5, 0.5], ["Ge", "1d", 0, 0, 0.5], ["Ge", "2g", 0, 0.5, 0.8591]], "relaxed_in": "r²SCAN", "starting_structure": "a calculated one from the Alexandria database"}, "ground_state": {"method": "r²SCAN", "program": "dft", "energy_above_hull_meV_per_atom": 19, "magnetic_order": "none"}, "notes_on_the_results": {"notes": ["The free electrons' plasma energy is 4.62 eV (5.6 across c and 0.9 along c). The plasmon is given for light polarised across c, where the crystal conducts best. That polarisation's ε₁ first rises through zero at 1.41 eV, but with an ε₂ of 16 that is too damped to count as a plasmon. The lowest zero that is sharp, or has little loss, is the plasmon at 12.10 eV.", "Up to 8 eV, the mean ε₂ of the transitions between bands has a local peak of 24 at 2.5 eV. For light polarised across c, the ε₂ of the transitions between bands is already over 1 at 0.3 eV, the lowest energy that is looked at, so no onset is given. A clear window, in which it stays under 1 just above the plasmon, is looked for only where the plasmon lies under 5 eV.", "At 633 nm, depending on the polarisation, it reflects 51% across c and 56% along c, a contrast of 5 points.", "The absorption of a small sphere of it in water has no strong, clear peak between 0.5 and 5 eV, but rises to 77 μm² per μm³ by 5 eV. The sphere's plasmon needs ε₁ near −3.5 and a small ε₂.", "From 0.3 eV, the lowest energy that is looked at, to 0.98 eV the crystal is hyperbolic: ε₁ is negative for one polarisation and positive for another, and in both larger in size than ε₂. The loss matters least at 0.40 eV, where ε is −188 + 68i across c and 27 + 13i along c. Its upper end is set by the negative ε₁, and just beyond it ε is −15 + 15i across c."]}, "run_times": {"this_property": ["r²SCAN single point with independent-particle optics (10 atoms, 256 k-points, 128-point k-mesh for the optics, 139 bands, k·p interpolation between the k-points): 1.7 min on 4 vCPUs (AMD EPYC)."]}}